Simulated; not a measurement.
{"formula": "Cm3SbO7", "space_group": "Cmcm", "property": "refractive index and optical absorption", "method": {"name": "r²SCAN by independent particles, moved to HSE06's gap, without excitons, local fields, phonons or spin–orbit coupling", "program": "dft", "known_error": "We have no test on magnets, and in our tests on 54 other crystals with direct gaps over 1.2 eV, it missed the refractive index measured below the gap by 3% on average."}, "notes": ["In a magnet one shift for all transitions is crude, and those within an ion's own shell, which colour many such crystals, are missing. If p, d or f levels of Cm and Sb form a band edge, spin–orbit coupling mixes them, which can brighten a weak or forbidden transition, though not one that parity forbids, and can shrink the spread between polarisations. r²SCAN misplaces the f levels of Cm, so the transitions from or to them are unreliable.", "Spin–orbit coupling, which is left out, narrows the band gap by an estimated 0.45 eV, and may move the onsets by as much. A solar cell's efficiency could be far from this one.", "The onsets share the error of HSE06's gap. We have no test on such magnets, and in our tests on four magnetic dioxides of actinides HSE06 missed the measured gap by 0.3 eV on average.", "The remaining notes are on the crystal's structure and ground state.", "Nearly all the compounds of Cm from which the hull is built are copies of like elements' compounds, so a missing competing phase is likelier than usual.", "The gap in r²SCAN is typically 20 to 30% too narrow, by our tests.", "With spin–orbit coupling a gap in r²SCAN is usually too narrow, so it needn't be nearer the real one than the gap without.", "r²SCAN can choose the wrong magnetic order, or give one to a crystal that really has none."], "values": {"refractive_index_at_long_wavelengths": 2.06, "electronic_permittivity": 4.26, "refractive_index_at_589_nm": 2.11, "refractive_index_at_589_nm_by_polarisation": {"along a": 2.1, "along b": 2.12, "along c": 2.11}, "birefringence_at_long_wavelengths": 0.009, "birefringence_at_589_nm": 0.011, "abbe_number": 33, "onset_of_direct_absorption_at_1_per_μm_eV": 3.9, "onset_above_band_gap_eV": 0.37, "onset_of_direct_absorption_at_10_per_μm_eV": 5.02, "direct_absorption_at_589_nm_per_μm": 0, "efficiency_of_an_ideal_solar_cell_0.5_μm_thick_by_direct_absorption_percent": 0.3}, "structure": {"cell": {"a": 7.61, "b": 10.816, "c": 7.656}, "sites": [["Cm", "4a", 0, 0, 0], ["Cm", "8g", 0.234, 0.2665, 0.25], ["Sb", "4b", 0, 0.5, 0], ["O", "4c", 0, 0.135, 0.25], ["O", "4c", 0, 0.4376, 0.25], ["O", "4c", 0, 0.8701, 0.25], ["O", "16h", 0.1914, 0.3778, 0.5298]], "relaxed_in": "r²SCAN", "starting_structure": "a guess, made by putting other elements into another crystal's structure, with its cell estimated from like compounds, by learned potentials and a fit to DFT's volumes"}, "ground_state": {"method": "r²SCAN", "program": "dft", "energy_above_hull_meV_per_atom": 0, "magnetic_order": "antiferromagnetic"}, "notes_on_the_results": {"notes": ["Every transition is moved up by 1.28 eV, which makes the least direct gap 3.62 eV, as in HSE06. The band gap in HSE06 is 3.53 eV, and without phonons nothing is absorbed between the two.", "The transition across r²SCAN's least direct gap, at Γ, is weak: its Kane energy 2|p|²/m is 0.22 eV, as a mean over polarisations (0.65 along a, 0.00 along b and 0.00 along c). The first transition at that point whose mean Kane energy is 1 eV or more lies 2.15 eV higher.", "Some polarisation reaches 1 per μm at 3.75 eV, and at 3.92 eV all of them do, a spread of 0.17 eV. By axis, it is first reached at 3.75 eV along a, 3.88 eV along b and 3.92 eV along c.", "Up to 11 eV, the mean ε₂, smoothed by 0.1 eV, has a peak of 5.0 at 10.1 eV.", "The remaining notes are on the crystal's structure and ground state.", "The crystal's relaxation began in space group C222_1 with 22 atoms in the primitive cell, and ended within 0.03 Å of the higher symmetry of space group Cmcm."]}, "run_times": {"this_property": ["HSE06 single point with band energies (22 atoms, 36 k-points, bands at 4 k-points, spin-polarised): 9.0 min on 16 vCPUs (Intel Xeon).", "r²SCAN single point with independent-particle optics, 2 runs (22 atoms, 128 k-points, spin-polarised): 2.9 min (1 k-point for the optics, 104 empty bands) and 33 min (139 empty bands, k·p interpolation between the k-points) on 16 vCPUs (Intel Xeon).", "Together these used 12 vCPU-hours."]}}